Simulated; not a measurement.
{"formula": "BaCaSn", "space_group": "Pnma", "property": "core-level shift in X-ray photoemission", "of": {"line": "Ba 3d", "reference": "barium, in space group 229"}, "method": {"name": "r²SCAN without spin–orbit coupling, with a core electron taken out of one atom in a supercell of 48 atoms, and the valence electrons relaxed (ΔSCF). Our own script subtracts the reference crystal's result", "program": "VASP 6.6.1, with our DFT code and pydefect 0.10.1 for a charged supercell's images", "known_error": "In our tests on 31 lines of mostly covalent crystals with a gap and no oxygen or halogen, it missed the measured shifts by 0.3 eV on average, usually too high, and by about 0.9 in diamond, AlN and ZnS, while in ionic oxides most shifts were about 1 eV too high."}, "notes": ["The hole leaves the supercell charged. The screening part includes a correction of +0.12 eV for its periodic images, with the electrons' permittivity of 13.7 to 15.0 that our DFT code gives in r²SCAN.", "Counted from the valence band's top, as the known error's measurements of such crystals are too, a shift tells as much of that top as of the atom's charge. Counted from the Fermi level, as most spectra are, the line would lie higher by up to that top's real distance from the conduction band. The top is r²SCAN's, whose error differs between kinds of state, so a small shift between two crystals with unlike tops may be the functional's.", "A positive shift is a higher binding energy than the reference's. The initial-state part is from the level's depth in the ground state, and the screening part is positive where the hole is screened less well than in the reference. Satellites, vibrations and surfaces are left out.", "The level's depth is from the crystal's own cell, and the screening part from two runs of the supercell with the same settings, with the hole and without. There the hole's atom is a species of its own, and the others may have softer PAW files.", "The reference was calculated at its measured structure."], "values": {"binding_energy_from_the_valence_band_top_eV": 780.16, "binding_energy_shift_eV": -0.34, "initial_state_part_eV": -0.85, "screening_part_eV": 0.52, "counted_from": "the valence band's top", "reference_counted_from": "the Fermi level"}, "structure": {"cell": {"a": 8.898, "b": 5.318, "c": 9.674}, "sites": [["Ba", "4c", 0.0207, 0.25, 0.1818], ["Ca", "4c", 0.1441, 0.25, 0.5728], ["Sn", "4c", 0.2768, 0.25, 0.8929]], "relaxed_in": "r²SCAN", "starting_structure": "a calculated one from the Materials Project"}, "ground_state": {"method": "r²SCAN", "program": "our DFT code", "energy_above_hull_meV_per_atom": 0, "magnetic_order": "none"}, "notes_on_the_results": {"notes": ["The remaining notes are on the crystal's structure and ground state.", "At its size, the gap in r²SCAN is typically 20 to 40% too narrow, by our tests, and can be under half the real one."]}, "run_times": {"this_property": ["Our DFT code, r²SCAN DFPT permittivity and Born charges with their ground state (12 atoms, 72 k-points, 360-point k-mesh for the density and further k-points of its own for the field's response): 6.5 min on 16 vCPUs (AMD EPYC).", "pydefect, image-charge correction: 1 s on 4 vCPUs (AMD EPYC).", "Its runs, timed or not, include those on its reference."]}}